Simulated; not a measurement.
{"formula": "CsBa2Nb3O10", "space_group": "P4/mmm", "property": "electric field gradients and quadrupole couplings", "method": {"name": "r²SCAN", "program": "dft", "known_error": "In our tests on 74 crystals, 83 quadrupole couplings of various elements lay typically 10% from the measured ones, and within 25% four times in five, though small ones can be far off."}, "notes": ["The gradients are for atoms at rest. Vzz is the tensor's principal value of largest size. A coupling is the size of eQVzz/h, for the isotope's tabulated quadrupole moment Q (Stone, IAEA, INDC(NDS)-0833, 2021). A site's number counts its element's sites in the structure's order.", "The remaining notes are on the crystal's structure and ground state.", "The gap in r²SCAN is typically 20 to 30% too narrow, by our tests."], "structure": {"cell": {"a": 3.977, "c": 15.78}, "sites": [["Cs", "1a", 0, 0, 0], ["Ba", "2g", 0, 0, 0.3566], ["Nb", "1d", 0.5, 0.5, 0.5], ["Nb", "2h", 0.5, 0.5, 0.2101], ["O", "2e", 0, 0.5, 0.5], ["O", "2h", 0.5, 0.5, 0.0991], ["O", "2h", 0.5, 0.5, 0.3755], ["O", "4i", 0, 0.5, 0.2349]], "relaxed_in": "r²SCAN", "starting_structure": "a measured one from the Crystallography Open Database"}, "values": {"sites": {"Cs": {"Vzz_1e21_V_per_m2": 2.04, "asymmetry": 0.0, "isotope": "133Cs", "quadrupole_coupling_size_MHz": 0.169, "highest_NQR_line_MHz": 0.036}, "Ba": {"Vzz_1e21_V_per_m2": 2.43, "asymmetry": 0.0, "isotope": "137Ba", "quadrupole_coupling_size_MHz": 13.9, "highest_NQR_line_MHz": 6.93}, "Nb1": {"Vzz_1e21_V_per_m2": -7.97, "asymmetry": 0.0, "Vzz_axis": "along c (towards a neighbouring O)", "isotope": "93Nb", "quadrupole_coupling_size_MHz": 61.7, "highest_NQR_line_MHz": 10.3}, "Nb2": {"Vzz_1e21_V_per_m2": 5.86, "asymmetry": 0.0, "Vzz_axis": "along c (towards a neighbouring O)", "isotope": "93Nb", "quadrupole_coupling_size_MHz": 45.4, "highest_NQR_line_MHz": 7.56}, "O1": {"Vzz_1e21_V_per_m2": -1.67, "asymmetry": 0.31, "isotope": "17O", "quadrupole_coupling_size_MHz": 1.04, "highest_NQR_line_MHz": 0.305}, "O2": {"Vzz_1e21_V_per_m2": -2.39, "asymmetry": 0.0, "isotope": "17O", "quadrupole_coupling_size_MHz": 1.48, "highest_NQR_line_MHz": 0.444}, "O3": {"Vzz_1e21_V_per_m2": 0.095, "asymmetry": 0.0, "isotope": "17O", "quadrupole_coupling_size_MHz": 0.059, "highest_NQR_line_MHz": 0.018}, "O4": {"Vzz_1e21_V_per_m2": 3.61, "asymmetry": 0.37, "isotope": "17O", "quadrupole_coupling_size_MHz": 2.23, "highest_NQR_line_MHz": 0.652}}}, "ground_state": {"method": "r²SCAN", "program": "dft", "energy_above_hull_meV_per_atom": 0, "magnetic_order": "none"}, "notes_on_the_results": {"notes": ["By Löwdin's projections, Nb1's d orbitals hold 3.07 electrons, and dxy + dx²−y² − (dxz + dyz)/2 − dz² is −0.11, with z along the axis of Vzz; Nb2's d orbitals hold 3.06 electrons, and dxy + dx²−y² − (dxz + dyz)/2 − dz² is −0.20, with z along the axis of Vzz. These counts move charge from anions to cations, so they compare only between sites with like neighbours, and to about 0.03 electron. A positive imbalance makes Vzz more positive, but uneven p orbitals, which aren't counted, often outweigh it."]}, "run_times": {"this_property": ["r²SCAN single point with electric field gradients (16 atoms, 196 k-points): 10 s on 4 vCPUs (AMD EPYC).", "r²SCAN single point (16 atoms, 196 k-points): 17 s on 4 vCPUs (AMD EPYC).", "Together these used 1.8 vCPU-minutes."]}}